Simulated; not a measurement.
{"formula": "SrPd2P2", "space_group": "I4/mmm", "property": "thermal expansion", "method": {"name": "the quasi-harmonic approximation to first order (Grüneisen's relation), by finite displacements in r²SCAN", "program": "The DFT code for the forces and stresses, with our own scripts for the phonons and their sums", "known_error": "In our test of r²SCAN on 24 metals, mostly elements, the mean coefficient near 300 K was typically 10% from the measured one, and nine in ten were within 27%, while along an axis r²SCAN and PBEsol differed by up to 7 × 10⁻⁶/K in seven metals, and by 17 in a layered one."}, "notes": ["The phonons are frozen waves at 3 special wavevectors, in supercells of up to 20 atoms, with the crystal pulled and pushed by up to 0.8%.", "The modes and the stiffness are kept as at 0 K, so above 300 K a real crystal's coefficient usually rises further than these do.", "The full quasi-harmonic approximation, which lets the crystal soften as it swells, is no surer than the first order. Here the full approximation takes each frequency as a straight line in the strain. In our test on seven cubic crystals, a fifth to a third of its rise over the first-order value came from that simplification.", "The middle third of the modes may mix unlike ones, so its mean frequency may be that of none of them.", "In our test, a finer set of wavevectors typically moved the Grüneisen parameter of a group of modes by under 0.1, but by up to 0.4, and its mean frequency by up to 6%.", "The listed modes are at the volume of 0 K, and their Grüneisen parameters are for pressure from all sides. A single mode's is less sure than a group's, above all at a low frequency.", "In a metal the axes are much less sure than their mean.", "Left out are defects, melting and other changes of phase, and any anharmonicity beyond the modes' shift with strain.", "A mean coefficient is over the directions, and at one temperature unless a range is named. The bulk moduli are Reuss's bound. Those at 0 and 300 K are the static lattice's at those temperatures' volumes, so they have only the softening that comes from swelling. The modes are grouped by frequency, and their Grüneisen parameters are weighted by heat capacity. Those, the thermal pressures and any compliances are at the volume of 0 K with zero-point motion, and the mean coefficient is the thermal pressure over three times the modulus there.", "Wavevectors q are in the reciprocal axes of the conventional cell."], "caution": "Some of these results are doubtful; see the notes after them.", "structure": {"cell": {"a": 4.25, "c": 9.768}, "sites": [["Sr", "2a", 0, 0, 0], ["Pd", "4d", 0, 0.5, 0.25], ["P", "4e", 0, 0, 0.3862]], "relaxed_in": "r²SCAN", "starting_structure": "a measured one from the Crystallography Open Database"}, "values": {"mean_linear_expansion_at_300_K_1e-6_per_K": 18.6, "expansion_by_axis_at_300_K_1e-6_per_K": {"a": 22, "b": 22, "c": 12.8}, "thermal_pressure_by_axis_at_300_K_MPa_per_K": {"a": 6.1, "b": 6.1, "c": 5.9}, "compliances_at_0_K_per_TPa": {"S11 + S12": 6.04, "S13": -2.62, "S33": 7.6}, "mean_linear_expansion_by_temperature_1e-6_per_K": {"100 K": 13.8, "200 K": 17.5, "300 K": 18.6, "400 K": 19.0, "500 K": 19.3, "700 K": 19.5, "1000 K": null, "1300 K": null}, "mean_linear_expansion_from_300_to_1000_K_1e-6_per_K": null, "fully_quasi_harmonic_expansion_at_300_K_1e-6_per_K": 22, "electrons_part_of_expansion_1e-6_per_K": 0.1, "mean_gruneisen_parameter_at_300_K": 2.73, "mean_frequency_by_third_of_the_modes_cm-1": {"lowest": 72, "middle": 138, "highest": 269}, "gruneisen_parameter_by_third_of_the_modes": {"lowest": 3.6, "middle": 2.4, "highest": 2.2}, "part_of_mean_expansion_by_third_of_the_modes_1e-6_per_K": {"lowest": 8.6, "middle": 5.5, "highest": 4.5}, "thermal_pressure_at_300_K_MPa_per_K": 6.1, "zero_point_swelling_percent_of_volume": 0.6, "volume_at_300_K_Å3_per_atom": 17.97, "density_at_300_K_g_per_cm3": 6.7, "static_bulk_modulus_GPa": 111, "bulk_modulus_at_0_K_GPa": 109, "bulk_modulus_at_300_K_GPa": 103, "heat_capacity_at_constant_pressure_at_300_K_J_per_K_mol_atoms": 24.8, "specific_heat_at_300_K_J_per_g_K": 0.342, "electrons_part_of_heat_capacity_J_per_K_mol_atoms": 0.3, "calculated_wavevectors": [{"at": "q = (0, 0, 1/2)", "percent_of_zone": 25.0, "modes_as_cm-1_and_gruneisen_parameter": [[48, 2.1], [48, 2.1], [77, 2.1], [79, 5.0], [79, 5.0], [87, 2.8], [115, 2.5], [115, 2.5], [153, 2.0], [208, 2.11], [221, 2.46], [221, 2.46], [253, 1.77], [253, 1.77], [355, 2.87]]}, {"at": "q = (1/2, 0, 0)", "percent_of_zone": 50.0, "modes_as_cm-1_and_gruneisen_parameter": [[53, 4.8], [63, 4.8], [71, 4.3], [75, 3.7], [86, 2.5], [88, 2.7], [130, 2.1], [142, 1.8], [147, 2.1], [192, 2.33], [218, 2.59], [231, 2.15], [250, 1.67], [282, 1.48], [356, 2.93]]}, {"at": "q = (1/2, 1/2, 1/2)", "percent_of_zone": 25.0, "modes_as_cm-1_and_gruneisen_parameter": [[72, 4.2], [77, 3.7], [88, 2.8], [88, 2.8], [95, 4.5], [99, 3.5], [129, 1.4], [129, 1.4], [147, 2.2], [174, 3.04], [242, 2.21], [242, 2.21], [281, 1.45], [281, 1.45], [348, 3.06]]}]}, "measured": ["Measured: volume 17.48 Å³/atom (diffraction)."], "ground_state": {"method": "r²SCAN", "program": "dft", "energy_above_hull_meV_per_atom": 6, "magnetic_order": "none"}, "notes_on_the_results": {"notes": ["The wavevectors were chosen by the learned potentials PET-OMAD and PET-MAD, which give 16.3 and 21.7 × 10⁻⁶/K for the mean coefficient at 300 K, on structures that the potentials relaxed and DFT didn't. In our tests such a set typically missed a denser one's mean coefficient by 1%, and one time in ten by 4%, and an axis by three times as much.", "By 1000 K its length along an axis has changed by over 1.7%, beyond which this first-order theory isn't trusted. At face value, and if the crystal stays solid, its mean coefficients in 10⁻⁶/K are 19.6 at 1000 K, 19.7 at 1300 K and an average of 19.3 from 300 to 1000 K, none of which is counted as a result.", "No mode at these wavevectors has a negative Grüneisen parameter.", "In DFT the crystal has no imaginary mode at the wavevectors that were calculated for these numbers, near the volume that zero-point motion gives it. The electrons are smeared by 0.25 eV, which can hide an instability that comes from states near the Fermi level. The crystal is stable throughout the zone in the learned potentials PET-OMAD, PET-MAD and PET-OMat, on structures that the potentials relaxed and DFT didn't.", "A separate calculation of its harmonic spectrum, by frozen waves, found no imaginary mode at its own wavevectors.", "The remaining notes are on the crystal's structure and ground state.", "Learned potentials relaxed some other structures of this formula and put them higher, and DFT didn't calculate them, so one may still be lower."]}, "run_times": {"this_property": ["The learned potential PET-OMAD, relaxation, and quasi-harmonic phonons in supercells (5-atom unit cell): 79 s on 4 vCPUs (AMD EPYC).", "The learned potential PET-MAD, relaxation, and quasi-harmonic phonons in supercells (5-atom unit cell): 83 s on 4 vCPUs (AMD EPYC).", "The learned potential PET-OMat, relaxation, and quasi-harmonic phonons in supercells (5-atom unit cell): 80 s on 4 vCPUs (AMD EPYC).", "r²SCAN single point, 12 runs (5 atoms, 972 k-points): 12 to 21 s each on 4 vCPUs, summing to 2.8 min.", "r²SCAN single point, 28 runs (20 atoms): from 10 s (72 k-points) to 28 s (96 k-points) on 16 vCPUs, summing to 9.0 min.", "Together these used 2.8 vCPU-hours."]}}